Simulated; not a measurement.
{"material": "amorphous Ga₂O₃", "defect": "Fe in place of Ga", "method": "These results are calculated by density functional theory, in the hybrid HSE06 unless a key names another functional. The film is modelled by 6 periodic cells, with no surface, which were chosen from 8 for a low energy and a wide gap. First the learned potential PET-MAD-S 1.6 quenched them from the melt at about 50 K/ps, with springs to keep hot anions from pairing. r²SCAN then aged each by keeping whichever of over 100 local disturbances lowered it, and r²SCAN+rVV10 relaxed it to zero stress. Plain r²SCAN then relaxed its atoms once more. Each site is a random Ga atom of a cell. The film only relaxes about the defect, and isn't melted or annealed with it, so an impurity that was there during growth may be bonded otherwise. Our plane-wave PAW DFT code relaxed each charge at fixed volume and spin, first in r²SCAN (500 eV) from distorted starts and from the neighbouring charges' structures, and then in HSE06 (450 eV) from the best of those, at the k-point (¼, ¼, ¼), with Γ too for the band edges. Spin–orbit coupling and zero-point motion are left out. Charged cells have Kumagai and Oba's correction, and vertical levels that of Gake et al., both in our own code, with the film's dielectric constants from perturbation theory in r²SCAN, at Γ in one to three of its cells.", "known_error": "In our tests, mostly on vacancies, H and main-group guests in oxides and nitrides, a site's thermodynamic level in HSE06 moved by 0.05 eV in VASP at the same structures (root mean square), by 0.2 in a cell four times as large, and by 0.2 with 60% more starts, which moved a mean of six sites by 0.1. Most hardly moved, and a few by 1 eV or more. Those starts moved HSE06's vertical levels by 0.4 eV, and formation energies in both HSE06 and r²SCAN by 0.2, apart from two sites in Si₃N₄. Where we compared them, HSE06's gaps of such cells lay from about 1.5 eV under measured ones (SiO₂ and AlN) to about 1 over (Nb₂O₅), so whether a level near an edge is in a real film's gap isn't settled.", "check_against_measurements": "In HSE06, eleven vertical levels in amorphous oxides were 0.9 eV from measured absorption, photoemission and detrapping energies (root mean square), which misses our bar of 0.6, though an absorption also has the attraction that these leave out. The error in a change was 1.2 eV, against 2.1 for predicting none. HSE06's thermodynamic levels in two silicate glasses failed against redox potentials in melts: under 80% of pairs were in order, and changes were worse than predicting none. A melt compensates each charge and these cells don't, and the errors follow the defect's charge, by about 1 eV for each unit.", "definitions": "A level is the Fermi level at which two relaxed charges are equal in energy, whatever barrier lies between them. A vertical level keeps the atoms of its first charge, and has no attraction between electron and hole. Each method's edges are its own highest filled and lowest empty levels of the same cell with nothing added. They can be tail states, and they and the film's own traps can lie on the miscoordinated atoms that a fast quench leaves. U is the level at which a charge gains an electron less that at which it loses one. It is given only at sites where every carrier is on or beside the defect, and the spin on the Fe changes in both steps with no bond between anions made or broken, so its mean needn't be the difference of the mean levels. A carrier counts as spread if under about half of it lies in a sphere of 15 atoms' volume. So small a cell can't hold a shallow, hydrogen-like state. A state with no unpaired electron is spin-restricted. Each method has its own state of each charge, which is the lowest that it found, except that one with a spread carrier has to be 0.7 eV lower to count, and one with a carrier trapped elsewhere 0.5 eV. Charges that weren't tried can be lower, as the film itself can trap further carriers. A bond is any contact within 0.45 Å of the covalent radii's sum that no third atom bridges at over 80°. Formation energies have the Fermi level at the method's own valence edge, and exchange atoms with bcc Fe and α-Ga. They leave out what the glass itself gained, where undoing the defect shows a gain. If the Fe held all the change, its formal valence would be the charge plus 3. An atom's spin or share is that in its Voronoi cell.", "charges_tried": ["+1", "0", "−1", "−2"], "site": "4 of 6", "place_angstrom": [7.8, 3.69, 4.24], "bonds_of_the_Ga_that_was_there_in_r2scan": "O at 1.89, O at 1.94, O at 1.98, O at 2.00, O at 2.06, O at 2.27 Å", "the_host_cells_atoms_by_number_of_bonds_in_r2scan": {"Ga": {"4": 15, "5": 23, "6": 4}, "O": {"3": 53, "4": 10}}, "structure_before_relaxing_made_from_the_r2scan_host": {"lattice_angstrom": [[10.569, -0.073, -0.268], [-0.071, 10.594, 0.08], [-0.266, 0.076, 10.57]], "positions_angstrom": {"Ga1": [5.75, 8.42, 4.75], "Ga2": [0.6, 3.63, 4.98], "Ga3": [1.84, 9.27, 3.07], "Ga4": [3.6, 7.51, 6.93], "Ga5": [6.19, 9.57, 7.2], "Ga6": [1.08, 9.78, 0.24], "Ga7": [9.38, 9.26, 2.07], "Ga8": [5.06, 2.81, 3.34], "Ga9": [3.12, 1.49, 0.92], "Ga10": [7.86, 6.61, 6.37], "Ga11": [5.91, 2.19, 6.37], "Ga12": [7.28, 0.48, 4.23], "Ga13": [10.01, 6.97, 4.43], "Ga14": [1.47, 3.83, 9.96], "Ga15": [7.93, 7.07, 0.19], "Ga16": [5.35, 0.47, 9.79], "Ga17": [3.54, 5.74, 9.87], "Ga18": [9.54, 4.31, 1.7], "Ga19": [6.12, 4.52, 1.06], "Ga20": [9.98, 2.07, 9.99], "Ga21": [9.15, 9.82, 6.56], "Ga22": [0.94, 1.61, 7.55], "Ga23": [0.95, 8.21, 8.66], "Ga24": [3.84, 2.69, 8.31], "Ga25": [8.58, 10.05, 9.67], "Ga26": [7.16, 2.46, 9.34], "Ga27": [0.76, 6.53, 0.89], "Ga28": [4.34, 7.13, 2.34], "Ga29": [9.33, 5.62, 9.03], "Ga30": [4.71, 10.16, 2.38], "Ga31": [2.49, 4.43, 2.23], "Ga32": [7.83, 1.65, 1.48], "Ga33": [2.11, 6.01, 4.49], "Ga34": [7.45, 6.41, 3.06], "Ga35": [10.12, 1.03, 3.78], "Ga36": [4.97, 4.96, 5.73], "Ga37": [6.31, 5.44, 8.51], "Ga38": [8.95, 3.47, 7.28], "Ga39": [2.84, 1.27, 5.24], "Ga40": [1.12, 9.18, 5.79], "Ga41": [4.0, 8.6, 9.93], "O42": [0.43, -0.04, 6.88], "O43": [8.92, 7.64, 2.99], "O44": [-0.41, 0.32, 0.46], "O45": [7.54, 6.81, 8.97], "O46": [5.89, 4.25, 4.35], "O47": [6.12, 6.02, 6.78], "O48": [4.56, 4.07, 2.01], "O49": [2.29, 5.37, 0.38], "O50": [9.59, 3.0, 3.75], "O51": [5.73, 6.98, 3.63], "O52": [3.86, 1.63, 9.93], "O53": [7.19, 0.71, 10.33], "O54": [4.38, 1.34, 2.3], "O55": [2.17, 10.56, 1.52], "O56": [2.04, 2.95, 1.13], "O57": [0.43, 5.53, 5.16], "O58": [4.7, 8.76, 6.19], "O59": [2.31, 4.08, 4.12], "O60": [7.86, 4.58, 2.51], "O61": [4.3, 7.1, 0.54], "O62": [6.68, 6.37, 1.3], "O63": [6.91, 2.1, 3.29], "O64": [10.26, 9.3, 9.02], "O65": [3.53, 6.12, 5.72], "O66": [3.68, 8.76, 2.95], "O67": [2.22, 9.07, 9.74], "O68": [0.75, 8.31, 1.51], "O69": [6.37, 0.44, 5.93], "O70": [5.17, 9.58, 8.74], "O71": [8.52, 0.3, 2.54], "O72": [7.92, 9.82, 7.95], "O73": [8.43, 8.77, 0.51], "O74": [5.74, 1.76, 8.3], "O75": [0.14, 10.06, 3.44], "O76": [9.33, 5.82, 0.39], "O77": [2.75, 1.69, 7.1], "O78": [1.07, 1.89, 9.39], "O79": [8.8, 1.91, 8.52], "O80": [5.22, 4.94, 9.88], "O81": [4.89, 3.67, 7.04], "O82": [0.3, 6.75, 9.53], "O83": [6.77, 2.88, 0.52], "O84": [4.49, 2.01, 4.93], "O85": [3.97, 7.07, 8.64], "O86": [7.25, 8.35, 5.93], "O87": [0.05, 3.09, 6.8], "O88": [1.87, 8.08, 7.09], "O89": [2.86, 4.19, 8.85], "O90": [5.04, 9.78, 0.63], "O91": [2.44, 10.11, 4.85], "O92": [8.91, 0.4, 5.08], "O93": [0.57, 5.19, 2.26], "O94": [6.11, 9.78, 3.55], "O95": [9.38, 2.64, 0.97], "O96": [9.92, 8.24, 5.85], "O97": [7.6, 4.12, 8.68], "O98": [9.11, 5.48, 7.18], "O99": [8.26, 5.86, 4.7], "O100": [1.15, 1.82, 4.69], "O101": [10.25, 3.99, 9.39], "O102": [7.62, 3.04, 6.01], "O103": [1.25, 7.81, 4.33], "O104": [2.91, 6.18, 2.83], "Fe105": [7.8, 3.69, 4.24]}}, "gap_in_hse06_ev": 3.67, "gap_in_r2scan_ev": 2.52, "levels": [{"charges": "+1/0", "above_valence_edge_in_hse06_ev": 0.82, "below_conduction_edge_in_hse06_ev": 2.85, "above_valence_edge_in_r2scan_ev": 0.68}, {"charges": "0/−1", "above_valence_edge_in_hse06_ev": 3.0, "below_conduction_edge_in_hse06_ev": 0.67, "above_valence_edge_in_r2scan_ev": 2.48}, {"charges": "−1/−2", "above_valence_edge_in_hse06_ev": null, "below_conduction_edge_in_hse06_ev": null, "notes_on_hse06": ["Here there is no value, as a carrier is spread over the cell at charge −2."]}], "vertical_levels": [{"from_charge": "+1", "to_charge": "0", "above_valence_edge_in_hse06_ev": 2.22, "below_conduction_edge_in_hse06_ev": 1.46}, {"from_charge": "0", "to_charge": "+1", "above_valence_edge_in_hse06_ev": -0.27, "below_conduction_edge_in_hse06_ev": 3.94, "notes_on_hse06": ["Here it lies within the valence band."]}, {"from_charge": "0", "to_charge": "−1", "above_valence_edge_in_hse06_ev": 4.12, "below_conduction_edge_in_hse06_ev": -0.45, "notes_on_hse06": ["Here it lies within the conduction band."]}, {"from_charge": "−1", "to_charge": "0", "above_valence_edge_in_hse06_ev": 1.89, "below_conduction_edge_in_hse06_ev": 1.79}], "u_by_charge_in_hse06_ev": {"0": 2.18}, "states_in_hse06": [{"charge": "+1", "unpaired_electrons": 4, "carriers": "on or beside the defect", "lowest_of_the_charges_tried_at_fermi_levels": "below 0.82 eV", "formation_energy_in_r2scan_ev": 0.53, "correction_included_in_hse06_ev": 0.17, "bonds_of_the_added_Fe": "O at 1.80, O at 1.82, O at 1.86, O at 1.91, O at 2.13, O at 2.31 Å", "atoms_with_most_spin": [{"atom": "Fe105", "spin": 3.57}, {"atom": "O63", "spin": 0.11, "from_the_added_atom_angstrom": 2.1, "bonds": "Ga at 1.91, Ga at 1.95, Ga at 2.06, Fe at 2.13 Å"}], "other_minima": [{"uncorrected_energy_over_this_in_hse06_ev": 0.02, "unpaired_electrons": 6, "carriers": "some trapped elsewhere in the film"}], "unpaired_electrons_tried_in_either_method": [0, 2, 4, 6], "starts": {"HSE06": 2, "r²SCAN": 12}, "largest_force_ev_per_angstrom": 0.011, "relaxed_positions_of_atoms_that_moved_over_0.15_angstrom": {"O50": [9.46, 2.98, 3.96], "O60": [8.0, 4.55, 2.64], "O62": [6.74, 6.23, 1.33]}}, {"charge": "0", "unpaired_electrons": 5, "carriers": "on or beside the defect", "lowest_of_the_charges_tried_at_fermi_levels": "above 0.82 eV and below 3.00 eV", "formation_energy_in_r2scan_ev": 1.21, "bonds_of_the_added_Fe": "O at 1.92, O at 2.00, O at 2.01, O at 2.02, O at 2.10, O at 2.23 Å", "atoms_with_most_spin": [{"atom": "Fe105", "spin": 4.29}, {"atom": "O102", "spin": 0.15, "from_the_added_atom_angstrom": 1.9, "bonds": "Ga at 1.90, Fe at 1.92, Ga at 1.93 Å"}, {"atom": "O50", "spin": 0.12, "from_the_added_atom_angstrom": 2.0, "bonds": "Ga at 1.93, Ga at 2.00, Fe at 2.01 Å"}, {"atom": "O46", "spin": 0.1, "from_the_added_atom_angstrom": 2.0, "bonds": "Ga at 1.81, Ga at 1.95, Fe at 2.02 Å"}], "unpaired_electrons_tried_in_either_method": [1, 3, 5], "starts": {"HSE06": 1, "r²SCAN": 12}, "largest_force_ev_per_angstrom": 0.024}, {"charge": "−1", "unpaired_electrons": 4, "carriers": "on or beside the defect", "lowest_of_the_charges_tried_at_fermi_levels": "above 3.00 eV", "formation_energy_in_r2scan_ev": 3.7, "correction_included_in_hse06_ev": 0.12, "bonds_of_the_added_Fe": "O at 1.94, O at 2.01, O at 2.09, O at 2.23, O at 2.30, O at 2.35 Å", "atoms_with_most_spin": [{"atom": "Fe105", "spin": 3.67}], "unpaired_electrons_tried_in_either_method": [0, 2, 4], "starts": {"HSE06": 2, "r²SCAN": 11}, "largest_force_ev_per_angstrom": 0.038, "relaxed_positions_of_atoms_that_moved_over_0.15_angstrom": {"Ga18": [9.67, 4.04, 2.01], "Ga29": [9.6, 5.64, 8.97], "O45": [7.25, 7.02, 8.88], "O50": [9.79, 2.94, 3.6], "O64": [10.23, 9.13, 9.09], "O76": [9.45, 6.06, 0.14], "O82": [0.64, 6.66, 9.41], "O99": [8.27, 6.02, 4.73], "O100": [1.18, 1.78, 4.83]}}, {"charge": "−2", "unpaired_electrons": 5, "carriers": "some spread over the cell", "bonds_of_the_added_Fe": "O at 1.94, O at 2.02, O at 2.09, O at 2.23, O at 2.30, O at 2.34 Å", "atoms_with_most_spin": [{"atom": "Fe105", "spin": 3.68}], "other_minima": [{"uncorrected_energy_over_this_in_hse06_ev": 0.01, "unpaired_electrons": 3}], "unpaired_electrons_tried_in_either_method": [1, 3, 5], "starts": {"HSE06": 4, "r²SCAN": 13}, "largest_force_ev_per_angstrom": 0.018, "relaxed_positions_of_atoms_that_moved_over_0.15_angstrom": {"Ga18": [9.68, 4.04, 2.02], "Ga29": [9.64, 5.65, 8.96], "O45": [7.23, 7.04, 8.87], "O50": [9.8, 2.94, 3.61], "O64": [10.22, 9.12, 9.1], "O76": [9.47, 6.09, 0.12], "O82": [0.67, 6.66, 9.41], "O99": [8.27, 6.02, 4.74], "O100": [1.18, 1.77, 4.84]}}]}